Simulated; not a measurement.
{"formula": "K3InF6", "space_group": "Pn-3", "property": "band gap under pressure", "method": {"name": "r²SCAN, from cells of slightly less and more volume with the shape and atoms relaxed, at 0 K", "program": "dft", "known_error": "In our tests of r²SCAN on nine mostly stiff crystals without moments, the gap's dE/d ln V was on average 1.0 eV from the measured one and its dE/dP 7 meV per GPa, though a soft crystal's error per GPa can be many times that."}, "notes": ["The remaining notes are on the crystal's structure and ground state.", "The gap of a halide in r²SCAN is typically 25 to 35% too narrow, by our tests."], "caution": "Some of these results are doubtful; see the notes after them.", "structure": {"origin_choice": 2, "cell": {"a": 8.966}, "sites": [["K", "2a", 0.25, 0.25, 0.25], ["K", "4b", 0, 0, 0], ["K", "6d", 0.25, 0.75, 0.75], ["In", "4c", 0.5, 0.5, 0.5], ["F", "24h", 0.0389, 0.5499, 0.7769]], "relaxed_in": "r²SCAN", "starting_structure": "a calculated one from the Materials Project"}, "values": {"gap_slope_with_pressure_meV_per_GPa": 71.8, "gap_slope_with_log_volume_eV": -2.81, "least_direct_gap_slope_with_log_volume_eV": -3.73, "hydrostatic_bulk_modulus_GPa": 39.2}, "ground_state": {"method": "r²SCAN", "program": "dft", "energy_above_hull_meV_per_atom": 19, "band_gap_eV": 6.31, "magnetic_order": "none"}, "notes_on_the_results": {"notes": ["With 2% less and more volume (steps of 0.02 in ln V), and the shape and atoms relaxed, the pressure changes by +0.83 and −0.74 GPa, which is a bulk modulus of 39.2 GPa.", "The r²SCAN gap changes by +56 meV when squeezed and by −56 meV when stretched, so dE/d ln V is −2.81 eV and dE/dP is 71.8 meV per GPa.", "The least direct gap changes by +76 meV when squeezed and by −74 meV when stretched, so its dE/d ln V is −3.73 eV and its dE/dP is 95.4 meV per GPa.", "A small strain leads to a lower energy, so the structure may be unstable, and these results are for it with its symmetry kept.", "The remaining notes are on the crystal's structure and ground state.", "The crystal's relaxation began in space group Fd-3 with 80 atoms in the primitive cell, and ended within 0.03 Å of the higher symmetry of space group Pn-3.", "The crystal lies 19 meV per atom above another structure of this formula, one from OQMD in space group P2_1/c."]}, "run_times": {"this_property": ["r²SCAN relaxation in a fixed cell, 3 runs (40 atoms, 54 k-points): from 22 s (1 step) to 38 s (4 steps) on 16 vCPUs (Intel Xeon), summing to 88 s.", "r²SCAN single point with band energies, 3 runs (40 atoms, 3×3×3 k-mesh, bands at 6 k-points): 9 to 23 s each on 16 vCPUs (Intel Xeon), summing to 45 s.", "Together these used 35 vCPU-minutes."]}}